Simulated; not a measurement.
{"formula": "La3Si2O8F", "space_group": "C2/c", "property": "band gap", "method": {"name": "HSE06, without phonons or spin–orbit coupling, but for the values that name the coupling", "program": "dft"}, "values": {"band_gap_eV": 6.61, "gap_type": "direct", "valence_top_at": "Γ", "conduction_bottom_at": "Γ", "least_direct_gap_eV": 6.61, "band_gap_with_spin_orbit_eV": 6.6}, "structure": {"cell": {"a": 13.659, "b": 6.514, "c": 8.976, "beta": 96.99}, "sites": [["La", "4e", 0, 0.1039, 0.25], ["La", "8f", 0.1722, 0.4005, 0.6785], ["Si", "8f", 0.1595, 0.046, 0.0237], ["O", "8f", 0.0763, 0.1318, 0.5392], ["O", "8f", 0.1422, 0.2355, 0.1349], ["O", "8f", 0.1526, 0.1022, 0.8469], ["O", "8f", 0.2328, 0.443, 0.4223], ["F", "4e", 0, 0.4911, 0.25]], "relaxed_in": "r²SCAN", "starting_structure": "a guess, made by putting other elements into another crystal's structure, and relaxing or resizing it with learned potentials"}, "ground_state": {"method": "r²SCAN", "program": "dft", "energy_above_hull_meV_per_atom": 0, "band_gap_eV": 5.27, "magnetic_order": "none"}, "notes_on_the_results": {"notes": ["The gap with spin–orbit coupling is HSE06's, less the 0.01 eV that the coupling takes from the gap in r²SCAN on this structure."], "on_the_method": {"known_error": "In our tests on 19 crystals other than halides to which it gave over 6 eV, HSE06 missed the measured gap, mostly an edge of absorption, by 0.65 eV on average, and was usually too narrow."}}, "run_times": {"this_property": ["HSE06 single point with band energies (28 atoms, 18 k-points, bands at 6 k-points): 44 s on 16 vCPUs (AMD EPYC).", "r²SCAN+SOC single point with band energies (28 atoms, 30 k-points, with a search for the band edges over many further k-points): 41 s on 16 vCPUs (AMD EPYC).", "Together these used 23 vCPU-minutes.", "Of these, the runs added for a study of the band edges with spin–orbit coupling (methods run: r²SCAN+SOC) used 11 vCPU-minutes.", "A calculation may also rest on runs that weren't added for it."]}}